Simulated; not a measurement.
{"formula": "Sr3GaN3", "space_group": "P6_3/m", "property": "point defect", "of": {"defect": "interstitial N"}, "method": {"name": "HSE06 supercell at one k-point, with the atoms held where r²SCAN left them after a search in PBEsol, and corrected for its size", "program": "VASP 6.6.1, with our DFT code for the band gap and the permittivities, and pydefect 0.10.1 for the correction"}, "notes": ["Charges from +3 to −3 were calculated, in a supercell of 84 atoms whose images lie 10.8 Å apart. There, at one mean-value k-point, away from Γ, VASP relaxed 23 defect structures with PBEsol, and then, with r²SCAN, the best at each charge that the defect held. A relaxation stops, often at its first step in the second functional, once it is predicted to gain under 4 meV more in the first or 8 meV in the second, and that gain is counted. One that runs out of steps may have up to 50 meV left. The size correction (after Kumagai and Oba) uses a static permittivity of 13.7 to 14.3 by axis.", "Each charge's spin was chosen at a k-point that splits degenerate levels, and in PBEsol unless another came close there, so a higher one may be the true one. Only its likeliest places were calculated, so a lower one may have been missed. Only the nearest neighbours are listed, so longer bonds may be left out."], "caution": "Some of these results are doubtful; see the notes after them.", "structure": {"cell": {"a": 7.57, "c": 5.408}, "sites": [["Sr", "6h", 0.358, 0.0719, 0.25], ["Ga", "2c", "1/3", "2/3", 0.25], ["N", "6h", 0.0956, 0.693, 0.25]], "relaxed_in": "r²SCAN", "starting_structure": "a measured one from the Crystallography Open Database"}, "values": {"host_band_gap_eV": 1.42, "stable_charges": null, "transition_levels": [{"charges": "+2/+1", "above_valence_band_eV": null, "below_conduction_band_eV": null}, {"charges": "+1/0", "above_valence_band_eV": null, "below_conduction_band_eV": null}]}, "ground_state": {"method": "r²SCAN", "program": "our DFT code", "energy_above_hull_meV_per_atom": 0, "magnetic_order": "none"}, "notes_on_the_results": {"notes": ["VASP then ran HSE06 on five of the defect's structures and on the perfect cell, with the atoms held. Those are the states that were stable in r²SCAN or might become so, and the hybrid hasn't tested any other charge. The valence-band top is the perfect cell's highest level, moved by r²SCAN's step from its k-point to the true top, and the gap of 1.4 eV is HSE06's by our DFT code.", "The study in r²SCAN has these doubts. A separate search, for the crystal's doping limits, found this defect lower, with a formation energy at the valence-band top of 0.97 eV at a charge of +1. So which charges are stable isn't settled, nor is any level or energy that this undercuts. The hybrid ran only on its structures, so a level beside a charge of +2, +1 and 0 isn't settled here either.", "As the Fermi level rises through the gap, the defect's charge seems to go from +2 to +1, then 0. (+2/+1) isn't settled, and came out 0.68 eV above the valence-band top and 0.75 eV below the conduction-band bottom. (+1/0) isn't settled, and came out 0.90 eV above the valence-band top and 0.52 eV below the conduction-band bottom. No negative state was found to be stable in the gap (though the crossing (0/−1) lies only 0.34 eV inside the conduction band).", "Counting from the valence-band top, the study from r²SCAN's energies, in the same gap, has (+2/+1) at 0.75 eV; (+1/0) at 0.86 eV. Not all of that study's levels are settled.", "At a charge of 0, with one unpaired electron and 83% of the atoms' spin on two N, it has 1 N at 1.34 Å. At a charge of +1, it has 1 N at 1.24 Å. At a charge of +2, with one unpaired electron and 72% of the atoms' spin on two N, it has 1 N at 1.21 Å.", "At a charge of +2, HSE06 leaves a force of 1.9 eV/Å, net of any in the perfect cell, on an atom, so that state might gain up to some tenths of an eV by relaxing.", "Not every starting structure settled in the search for a distortion that traps an electron at a charge of +1, so a lower state at a charge of 0 may have been missed.", "The remaining notes are on the crystal's structure and ground state.", "At its size, the gap in r²SCAN is typically 20 to 40% too narrow, by our tests, and can be under half the real one."], "on_the_method": {"known_error": "This sort of defect wasn't checked systematically, but donors' levels deeper than 0.1 eV were 0.3 eV from measured ones on average, and anion vacancies' 0.5 eV."}}, "run_times": {"this_property": ["Our DFT code, r²SCAN single point (14 atoms, 45 k-points): 5 s on 4 vCPUs (Intel Xeon 6975P-C).", "Our DFT code, HSE06 single point with band energies (14 atoms, 80 k-points, bands at 1 k-point): 49 s on 16 vCPUs (AMD EPYC).", "Our DFT code, r²SCAN single point with band energies (14 atoms, 96 k-points, bands at 4 k-points): 10 s on 4 vCPUs (AMD EPYC).", "Our DFT code, r²SCAN DFPT Γ-point phonons, permittivity and Born charges with their ground state (14 atoms, 96 k-points, further k-points of its own for the field's response): 2.0 min on 4 vCPUs (AMD EPYC 9R45).", "pydefect, finite-size charge corrections, 34 runs: 2 to 5 s each on 4 vCPUs, summing to 94 s.", "Its runs, timed or not, include those on the perfect crystal, and the semilocal search for the defect's structures."]}}